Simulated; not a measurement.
{"material": "amorphous Zr₀.₆Tm₀.₄O₁.₈ on 4H-SiC", "family": "amorphous insulators on GaN and silicon carbide", "design": {"channel": "4H-SiC", "host": "Zr", "guest": "Tm", "share": 0.4, "nitrogen": 0}, "what": "one cell of amorphous Zr₀.₆Tm₀.₄O₁.₈", "formula": "Tm14Zr21O63", "method": "Quenched from the melt with the learned potential PET-MAD, which also gave the vibrations, and relaxed with its cell in r²SCAN (our DFT code). The gap with vibrations is from one snapshot, so its difference from the gap at rest is noisy. A gap is at Γ. It passes over one filled level for every 20 anions, and up to as many empty ones that are spread over fewer than ten atoms. The optical permittivity is from r²SCAN in VASP.", "check_against_measurements": {"summary": "Barriers for holes were compared with 18 photoemission values from three groups, mostly of simple oxides on GaN. A change of insulator within one group's values was 0.63 eV off, against 1.03 eV for predicting no change, but among the metal oxides alone it was hardly better than predicting no change. Barriers for electrons failed the same check (1.6 eV off, no better than no change), and oxynitrides, the interface's own dipole and the other properties are unchecked.", "properties": {"barrier for holes": {"bar": "missed, with an error in a change of 0.63 eV, where 0.5 was allowed and predicting no change gives 1.03", "least_change_taken_as_resolved": "0.65 eV"}}, "failed": {"barrier for electrons": "an error in a change of 1.63 eV, against a bar of 0.50 and 1.60 for predicting no change"}}, "known_limit": "Against 12 measured cases on GaN and SiC, ten of this method's conduction edges were within about 0.8 eV, as often high as low. MgO's was about 3 eV too low, and that of an oxide of Al and Ti 1.5 eV too high. So a change in the barrier for electrons between insulators was no better than predicting none. Where our DFT code holds a lanthanide's 4f shell in the core, it uses pslibrary's PAW files with an added f projector. That projector was set by agreement with VASP, so a repeat in VASP isn't wholly independent.", "caveats": ["The learned potential treated Tm as Lu. DFT has Tm with its 4f shell in the core, so the edges leave out any 4f levels.", "By our own rule, a cell is partly crystallised if its cations' strongest Bragg peak is over half a perfect crystal's. Glassy ones have 0.15 to 0.4 of it, and some lie between.", "The hybrid's gaps of these glasses can miss those of real films by about 2 eV either way. Silica's is 9.9 eV against a measured 8.9 (Afanas'ev and Stesmans, 2000), and MgO's barriers on GaN are 2.3 eV for holes and 0.1 for electrons, against a measured 1.2 and 2.8 (Supardan and colleagues, 2019)."], "quench_ps": 14.4, "partly_crystallised": false, "density_g_cm3": 6.77, "optical_permittivity_zz": 4.109, "gap_ev": {"r2scan": 4.329, "hse06": 5.394, "dielectric_dependent_pbe0": 6.094, "dielectric_dependent_pbe0_with_vibrations": 5.958}, "cations": {"Tm": {"anions_around": 6.571, "median_bond_angstrom": 2.264}, "Zr": {"anions_around": 6.333, "median_bond_angstrom": 2.123}}, "largest_force_left_ev_angstrom": 0.028, "structure_from_learned_potential": {"lattice_angstrom": [[10.89, 0.0, 0.0], [0.0, 10.89, 0.0], [0.0, 0.0, 10.89]], "sites_fractional": [["O", 0.7473, 0.3878, 0.8134], ["Tm", 0.1297, 0.5235, 0.7352], ["Tm", 0.995, 0.9469, 0.2079], ["O", 0.9436, 0.7434, 0.5083], ["Zr", 0.5534, 0.8653, 0.3083], ["Zr", 0.9246, 0.6344, 0.0474], ["O", 0.2875, 0.9093, 0.8398], ["O", 0.9293, 0.5517, 0.6758], ["Zr", 0.6839, 0.4756, 0.9771], ["O", 0.9683, 0.806, 0.0628], ["O", 0.2384, 0.6141, 0.3136], ["O", 0.8289, 0.1886, 0.7043], ["O", 0.2677, 0.4231, 0.8644], ["O", 0.4615, 0.4574, 0.3473], ["Zr", 0.0964, 0.2353, 0.337], ["Zr", 0.562, 0.6117, 0.6878], ["O", 0.7562, 0.2941, 0.5073], ["O", 0.2304, 0.6661, 0.0667], ["O", 0.492, 0.2309, 0.4007], ["Tm", 0.8999, 0.0187, 0.7927], ["O", 0.5337, 0.9737, 0.9728], ["Zr", 0.6598, 0.2167, 0.7937], ["O", 0.0044, 0.1258, 0.9296], ["O", 0.1449, 0.4136, 0.3569], ["O", 0.7449, 0.175, 0.963], ["O", 0.0844, 0.334, 0.0644], ["O", 0.8035, 0.9565, 0.6069], ["O", 0.2656, 0.6704, 0.797], ["O", 0.0302, 0.0609, 0.6414], ["Zr", 0.5878, 0.3708, 0.4863], ["O", 0.0239, 0.634, 0.8861], ["Zr", 0.8428, 0.4481, 0.2522], ["O", 0.4559, 0.4797, 0.5948], ["Zr", 0.4136, 0.0513, 0.8445], ["O", 0.5448, 0.2664, 0.6458], ["O", 0.2171, 0.1556, 0.4647], ["O", 0.5074, 0.1379, 0.1703], ["Zr", 0.3984, 0.3504, 0.739], ["Tm", 0.2899, 0.0721, 0.1592], ["O", 0.9964, 0.2693, 0.5078], ["O", 0.2857, 0.1829, 0.7439], ["Zr", 0.8808, 0.719, 0.7627], ["Tm", 0.1885, 0.4668, 0.1669], ["O", 0.218, 0.8793, 0.553], ["Zr", 0.3283, 0.8107, 0.6814], ["Zr", 0.6249, 0.9022, 0.641], ["O", 0.4903, 0.2341, 0.8734], ["Tm", 0.166, 0.2479, 0.914], ["O", 0.613, 0.3908, 0.1323], ["O", 0.5582, 0.6204, 0.0259], ["Zr", 0.0393, 0.9011, 0.5337], ["Zr", 0.9211, 0.2199, 0.0688], ["O", 0.8354, 0.0685, 0.1535], ["O", 0.6209, 0.0392, 0.7636], ["O", 0.3759, 0.4531, 0.1112], ["O", 0.0159, 0.8454, 0.7499], ["Zr", 0.2632, 0.7768, 0.2268], ["Tm", 0.7749, 0.6342, 0.4805], ["O", 0.4452, 0.7377, 0.2233], ["Zr", 0.6518, 0.0673, 0.086], ["O", 0.6447, 0.7217, 0.366], ["O", 0.0058, 0.5625, 0.1998], ["Zr", 0.4558, 0.3143, 0.2189], ["O", 0.7775, 0.6322, 0.9084], ["Tm", 0.4004, 0.0693, 0.4747], ["O", 0.6936, 0.4999, 0.6024], ["Zr", 0.0643, 0.6277, 0.4], ["Tm", 0.1477, 0.7997, 0.9334], ["O", 0.6562, 0.8927, 0.159], ["Tm", 0.3022, 0.4917, 0.4646], ["Tm", 0.3748, 0.574, 0.9546], ["Tm", 0.5707, 0.582, 0.2277], ["O", 0.9201, 0.2803, 0.2603], ["O", 0.5836, 0.969, 0.4644], ["O", 0.4679, 0.7332, 0.5788], ["O", 0.0915, 0.1139, 0.1907], ["Tm", 0.8509, 0.124, 0.5119], ["O", 0.4294, 0.9768, 0.6554], ["O", 0.3685, 0.9487, 0.311], ["Zr", 0.1357, 0.2174, 0.6246], ["O", 0.789, 0.8643, 0.8553], ["O", 0.2983, 0.1211, 0.9782], ["O", 0.7642, 0.5976, 0.1475], ["O", 0.6925, 0.4786, 0.3561], ["Tm", 0.636, 0.7948, 0.9618], ["O", 0.1918, 0.9037, 0.1103], ["O", 0.5156, 0.4896, 0.8301], ["O", 0.2776, 0.2585, 0.2339], ["O", 0.5281, 0.7679, 0.7999], ["O", 0.0961, 0.8075, 0.3294], ["O", 0.7172, 0.7273, 0.6503], ["O", 0.9752, 0.0176, 0.3991], ["Zr", 0.8595, 0.3787, 0.6554], ["O", 0.2458, 0.3801, 0.6185], ["O", 0.166, 0.6068, 0.553], ["O", 0.8486, 0.4024, 0.0525], ["O", 0.9156, 0.5181, 0.412], ["O", 0.0401, 0.3346, 0.7477]]}, "structure_after_r2scan": {"lattice_angstrom": [[10.775, -0.031, -0.304], [-0.031, 11.041, -0.13], [-0.304, -0.13, 10.914]], "sites_fractional": [["O", 0.7443, 0.3879, 0.81], ["Tm", 0.1279, 0.5233, 0.7322], ["Tm", 0.9921, 0.9487, 0.2032], ["O", 0.9427, 0.7412, 0.5004], ["Zr", 0.5577, 0.8717, 0.3089], ["Zr", 0.9247, 0.6278, 0.0511], ["O", 0.2863, 0.9037, 0.8457], ["O", 0.9258, 0.5551, 0.6729], ["Zr", 0.678, 0.4772, 0.9787], ["O", 0.9572, 0.8012, 0.0608], ["O", 0.2447, 0.6251, 0.3238], ["O", 0.8341, 0.1941, 0.7012], ["O", 0.2711, 0.4196, 0.864], ["O", 0.4599, 0.4542, 0.3538], ["Zr", 0.1035, 0.246, 0.3334], ["Zr", 0.561, 0.6021, 0.6899], ["O", 0.7598, 0.2957, 0.5076], ["O", 0.2274, 0.666, 0.0735], ["O", 0.5097, 0.2246, 0.3839], ["Tm", 0.8976, 0.0167, 0.7869], ["O", 0.5428, 0.9776, 0.9517], ["Zr", 0.6628, 0.2162, 0.7891], ["O", 0.9969, 0.1358, 0.9263], ["O", 0.1559, 0.4204, 0.3594], ["O", 0.7346, 0.1976, 0.9701], ["O", 0.0857, 0.3387, 0.0634], ["O", 0.8214, 0.9466, 0.6011], ["O", 0.2596, 0.6709, 0.8067], ["O", 0.0308, 0.0632, 0.6384], ["Zr", 0.5884, 0.3666, 0.4847], ["O", 0.0209, 0.6283, 0.891], ["Zr", 0.8373, 0.45, 0.2505], ["O", 0.4648, 0.4531, 0.6029], ["Zr", 0.3943, 0.0532, 0.8499], ["O", 0.5312, 0.2361, 0.6312], ["O", 0.2297, 0.1619, 0.4633], ["O", 0.5022, 0.1419, 0.1548], ["Zr", 0.3972, 0.3445, 0.7409], ["Tm", 0.289, 0.0752, 0.1643], ["O", 0.0001, 0.2577, 0.49], ["O", 0.2818, 0.1798, 0.7432], ["Zr", 0.8801, 0.7137, 0.7725], ["Tm", 0.1952, 0.4719, 0.1747], ["O", 0.2083, 0.8725, 0.5694], ["Zr", 0.3291, 0.8021, 0.6881], ["Zr", 0.6425, 0.9002, 0.6553], ["O", 0.4933, 0.2288, 0.866], ["Tm", 0.1573, 0.2546, 0.9104], ["O", 0.6177, 0.395, 0.1319], ["O", 0.5561, 0.6265, 0.0263], ["Zr", 0.0286, 0.9014, 0.527], ["Zr", 0.917, 0.228, 0.0641], ["O", 0.8377, 0.0699, 0.1369], ["O", 0.6747, 0.0414, 0.7628], ["O", 0.384, 0.4657, 0.1194], ["O", 0.0119, 0.8433, 0.7718], ["Zr", 0.2619, 0.7821, 0.2326], ["Tm", 0.7756, 0.6282, 0.482], ["O", 0.4445, 0.7454, 0.2213], ["Zr", 0.6491, 0.0735, 0.0784], ["O", 0.6436, 0.7246, 0.3669], ["O", 0.0102, 0.5629, 0.2042], ["Zr", 0.4598, 0.3159, 0.2159], ["O", 0.7705, 0.6323, 0.9087], ["Tm", 0.4251, 0.0853, 0.494], ["O", 0.6926, 0.4972, 0.6019], ["Zr", 0.0649, 0.6319, 0.3985], ["Tm", 0.1443, 0.7972, 0.9355], ["O", 0.6508, 0.9026, 0.1581], ["Tm", 0.3128, 0.5113, 0.4799], ["Tm", 0.3696, 0.5744, 0.9578], ["Tm", 0.5628, 0.5839, 0.2281], ["O", 0.9216, 0.2871, 0.2507], ["O", 0.5908, 0.9669, 0.4764], ["O", 0.427, 0.6798, 0.5799], ["O", 0.0935, 0.1147, 0.1971], ["Tm", 0.849, 0.1221, 0.5098], ["O", 0.4427, 0.9657, 0.6684], ["O", 0.3745, 0.9546, 0.3148], ["Zr", 0.1364, 0.2175, 0.6151], ["O", 0.7766, 0.8582, 0.8394], ["O", 0.2879, 0.1222, 0.9793], ["O", 0.7629, 0.599, 0.15], ["O", 0.6902, 0.4782, 0.3565], ["Tm", 0.6382, 0.7945, 0.9623], ["O", 0.1876, 0.9056, 0.1122], ["O", 0.5152, 0.4877, 0.8341], ["O", 0.2815, 0.2671, 0.2262], ["O", 0.5274, 0.7623, 0.7909], ["O", 0.094, 0.8115, 0.3292], ["O", 0.7117, 0.7215, 0.6467], ["O", 0.9581, 0.0078, 0.3921], ["Zr", 0.8546, 0.3801, 0.6624], ["O", 0.244, 0.3828, 0.6191], ["O", 0.1602, 0.6066, 0.5583], ["O", 0.851, 0.4144, 0.0477], ["O", 0.919, 0.5179, 0.4094], ["O", 0.0411, 0.337, 0.7412]]}, "run_times": ["r²SCAN and HSE06 on the channel's crystal in our DFT code (8 atoms): 8 s on 16 vCPUs (Intel Xeon).", "melt, quench and vibrations of the glass with PET-MAD, 6 runs (98 atoms): 2,028 to 2,115 s each on 4 vCPUs (AMD EPYC).", "r²SCAN relaxation of the glass in our DFT code, 6 runs (98 atoms): 185 to 569 s each on 16 vCPUs (AMD EPYC, Intel Xeon).", "levels of the glass in our DFT code, once with HSE06 and twice with dielectric-dependent PBE0, 6 runs (98 atoms): 231 to 616 s each on 16 vCPUs (AMD EPYC, Intel Xeon).", "melt and quench of the insulator on the channel with PET-MAD, 10 runs (278 atoms): 1,113 to 1,383 s each on 16 vCPUs (AMD EPYC, Intel Xeon).", "r²SCAN relaxation of the stack in our DFT code, 10 runs (374 atoms): 397 to 728 s each on 16 vCPUs (Intel Xeon)."]}